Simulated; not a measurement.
{"formula": "BaAg2SnGe", "space_group": "I4mm", "property": "orbital make-up of the electronic states", "method": {"name": "r²SCAN, with Löwdin's projections of the states", "program": "our DFT code", "known_error": "In our tests on 61 crystals, our DFT code and VASP agreed within 0.05 eV on a centre and 1 point on a share nine times in ten, but another choice of orbitals often changes a share by 10 to 60% of itself, and typically moves a centre by 0.1 eV, or by 0.3 for an early metal's d and 0.7 for a metal's p."}, "notes": ["Our DFT code projects the states on free atoms' orbitals, made orthogonal by Löwdin's method, and our own script averages over energy, so counts and shares are approximate.", "A shell's centre is the mean energy of the middle 80% of its filled states, over all its element's atoms, and its marks are the means around their 10% and 90% points. Its count includes its share of the bonds, so a formally empty shell has one too.", "Energies are from the Fermi level, and states are counted down to −12 eV, or −17 for Ba 5p, Sn 5s, Sn 5p, Ge 4s and Ge 4p. A shell may have gaps between its marks, so its centre is a mean and needn't be a level. Weight in a distant band can pull a mark far out, and the centre too.", "Densities of states are of both spins, and are converged to about 5%, except beside narrow peaks and in dips. Those at the Fermi level are averaged over about 0.1 eV, so beside a steep edge they take in its tail.", "The rest of the states lies in shells that aren't named, such as most elements' outer s, or in no orbital, as between the atoms. Most metals' empty p shells aren't projected on, so their neighbours' counts and shares take in part of that weight.", "The empty d shell of Ba is projected on for the shares, and not for the counts.", "The d shell of Ba is wide enough to take in part of the neighbours' states, so its weight at the Fermi level can be too high.", "These states are calculated without spin–orbit coupling, which would split Ba 5p and Sn 5p."], "values": {"filled_shells": {"Ba 5p": {"electrons_per_atom": 6.0, "centre_eV": -13.5, "lower_mark_eV": -13.6, "upper_mark_eV": -12.9}, "Ag 4d": {"electrons_per_atom": 9.8, "centre_eV": -4.88, "lower_mark_eV": -5.5, "upper_mark_eV": -4.1}, "Sn 5s": {"electrons_per_atom": 1.6, "centre_eV": -7.29, "lower_mark_eV": -9.3, "upper_mark_eV": -2.5}, "Sn 5p": {"electrons_per_atom": 3.3, "centre_eV": -2.29, "lower_mark_eV": -6.2, "upper_mark_eV": -0.4}, "Ge 4s": {"electrons_per_atom": 1.6, "centre_eV": -8.32, "lower_mark_eV": -9.5, "upper_mark_eV": -2.9}, "Ge 4p": {"electrons_per_atom": 3.4, "centre_eV": -2.35, "lower_mark_eV": -5.8, "upper_mark_eV": -0.5}}, "states_at_the_fermi_level_per_eV_per_atom": 0.35, "mean_states_per_eV_per_atom_in_ranges_from_the_fermi_level": {"−1.5 to 0 eV": 0.53, "−0.3 to 0 eV": 0.36, "0 to 0.3 eV": 0.35, "0 to 1.5 eV": 0.26}, "shares_at_the_fermi_level_percent": {"Sn 5p": 33, "Ge 4p": 25, "Ba 5d": 21, "Ag 4d": 8, "Ge 4s": 2, "Sn 5s": 2, "the rest": 9}, "states_at_the_fermi_level_per_eV_per_atom_of_its_element": {"Ba 5d": 0.37, "Ag 4d": 0.07, "Sn 5s": 0.038, "Sn 5p": 0.57, "Ge 4s": 0.042, "Ge 4p": 0.44}}, "structure": {"cell": {"a": 4.733, "c": 11.143}, "sites": [["Ba", "2a", 0, 0, 0], ["Ag", "4b", 0, 0.5, 0.2394], ["Sn", "2a", 0, 0, 0.3775], ["Ge", "2a", 0, 0, 0.6214]], "relaxed_in": "r²SCAN", "starting_structure": "a calculated one from the Open Quantum Materials Database"}, "ground_state": {"method": "r²SCAN", "program": "our DFT code", "energy_above_hull_meV_per_atom": 18, "magnetic_order": "none"}, "notes_on_the_results": {"notes": ["Within 1.5 eV of the Fermi level the density of states, per eV and atom and averaged over about 0.1 eV, is highest (0.77) at −0.90 eV. It stays above half of that from −1.43 to −0.28 eV. Within 1.5 eV of the Fermi level it is lowest (0.15) at +1.20 eV."]}, "run_times": {"this_property": ["Our DFT code, r²SCAN single point with density of states, 2 runs (5 atoms, 8×8×8 k-mesh, 15×15×15 k-mesh for the density of states): 59 to 66 s each on 4 vCPUs (AMD EPYC).", "Of these, the runs added for the analysis of the shells (methods run: r²SCAN) used 4.4 vCPU-minutes.", "Of these, the runs added for the analysis of the Fermi level (methods run: r²SCAN) used 3.9 vCPU-minutes.", "A calculation may also rest on runs that weren't added for it."]}}